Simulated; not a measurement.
{"formula": "SrTaO3", "space_group": "Pnma", "property": "Seebeck coefficient against doping and temperature", "of": {"carriers": "holes"}, "method": {"name": "Boltzmann equation at a constant relaxation time, on HSE06's bands with spin–orbit coupling, as our own script fitted them to its levels and r²SCAN's", "program": "The DFT code and BoltzTraP2 26.3.1", "known_error": "In our tests on five undoped semimetals at 300 K, it had the wrong sign in two, and missed the measured coefficients by 8 to 79 μV/K, while it gave another, Fe₂VAl, a false gap of about 1 eV. In later tests with the DFT code on ScAs and WSi₂, whose bands overlap by over 1 eV, it had the right signs, and missed their small coefficients by up to 7 μV/K. Our only test on a doped crystal whose bands overlap by over 0.1 eV in r²SCAN was Cu₃SbSe₄, which is really a semiconductor, and there it missed measured coefficients by up to 370 μV/K."}, "notes": ["Each mass is that of one parabolic band with as many holes and the same conductivity or Seebeck coefficient. Those are of the holes alone, and count the undoped crystal's own among them. The Seebeck mass is null where no such band was found.", "The values without an axis are for grains of all orientations side by side.", "While one sign of carrier conducts, the coefficient depends on how the relaxation time changes with energy, and not on its length. The second set of values has scattering in proportion to the density of states, which in doped crystals missed measurements by more, nearly always falling short, and sometimes had the wrong sign. Among undoped semimetals it had the measured sign in CoSi, NbP, NbAs, TaAs and ScAs, but on r²SCAN's bands not in Fe₂VAl.", "Doping only moves the Fermi level in the static crystal's bands, which is crude at 10²¹ per cm³. Phonon drag and polarons are left out, and whether the crystal can be so doped or so heated isn't calculated."], "caution": "Some of these results are doubtful; see the notes after them.", "structure": {"cell": {"a": 5.68, "b": 8.082, "c": 5.686}, "sites": [["Sr", "4c", 0.005, 0.25, 0.4997], ["Ta", "4a", 0, 0, 0], ["O", "4c", 0.4988, 0.25, 0.4864], ["O", "8d", 0.2256, 0.5068, 0.2743]], "relaxed_in": "r²SCAN", "starting_structure": "a calculated one from the Open Quantum Materials Database"}, "values": {"seebeck_coefficient_microvolt_per_K": null}, "ground_state": {"method": "r²SCAN", "program": "dft", "energy_above_hull_meV_per_atom": 72, "magnetic_order": "none"}, "notes_on_the_results": {"notes": ["The interpolation misses further points by about 22 meV, which is more than our check allows. So the figures are only a guide, and aren't counted as this crystal's values.", "The bands are r²SCAN's, corrected by a fit to HSE06's own levels at 62 k-points. Near the edges the fit misses a point that is left out of it by about 21 meV, on average.", "The bands have an overlap of 1.91 eV, against an overlap of 1.73 eV in r²SCAN with spin–orbit coupling. A narrow gap or an overlap can change much with the method, and these results with it. HSE06 was made self-consistent on a thin k-mesh, which can widen a narrow gap by about 0.05 eV.", "Within 0.3 eV of their top, the valence bands have maxima at the zone-boundary point k = (0.5, 0.5, 0) (one valley, shared by 2 bands) and at the zone-boundary point k = (0, 0.5, 0.5) (one valley, shared by 2 bands, 0.01 eV lower). Here k is in the reciprocal axes of the conventional cell. Near the conduction band's bottom the fit misses one of HSE06's own levels by 51 meV. Valleys with a barrier of under 15 meV between them count as one.", "BoltzTraP2 interpolated the bands from 724 k-points that symmetry leaves distinct, and misses further points in and around the overlap by about 22 meV.", "If the real crystal has a gap, even HSE06 may leave it too narrow or closed, since the structure was relaxed without one, which can move the bonds that set it.", "The undoped crystal's own electrons and holes change the coefficient by 10 μV/K or more up to 10²¹ per cm³ at 300 K, up to 10²¹ at 600 K and up to 10²¹ at 900 K, and the second set's often at heavier doping and lower temperature too. Those values, of which some even have their sign reversed, hang on the overlap, and on giving electrons and holes the same relaxation time.", "The undoped values hang on the overlap, and the coefficient above all on the assumption that electrons and holes have the same relaxation time.", "The highest power factor is sought among the dopings of 10¹⁷ to 10²¹ per cm³ that give the coefficient the carriers' own sign, and leave the Fermi level within 0.5 eV of the overlap. At 300, 600 and 900 K it is still rising at one of those limits. At 300, 600 and 900 K its coefficient is under 100 μV/K in size, so the carriers' own conduction of heat would leave a poor thermoelectric."]}, "run_times": {"this_property": ["r²SCAN+SOC single point with band energies, 15 runs (20 atoms, 200 k-points): from 35 s (bands at 8 k-points) to 1.7 min (bands at 69 k-points) on 16 vCPUs (Intel Xeon), summing to 17 min.", "Gaussian-process model of a hybrid's correction to the bands, 5 runs: 1 to 2 s each on 4 vCPUs (AMD EPYC), summing to 6 s.", "HSE06+SOC single point with band energies, 5 runs (20 atoms, 18 k-points, light settings): from 56 s (bands at 9 k-points) to 2.4 min (bands at 12 k-points) on 32 vCPUs (Intel Xeon), summing to 9.2 min.", "BoltzTraP2, band interpolation and Boltzmann transport (20 atoms, 12 bands, 724 irreducible k-points): 16 s on 4 vCPUs (AMD EPYC).", "BoltzTraP2, band interpolation and search for valleys (20 atoms, 12 bands, 724 irreducible k-points): 13 s on 4 vCPUs (AMD EPYC).", "Together these used 9.4 vCPU-hours."]}}